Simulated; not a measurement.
{"formula": "Y4C2F", "space_group": "Imma", "property": "electric field gradients and quadrupole couplings", "method": {"name": "r²SCAN", "program": "dft", "known_error": "In our tests on 74 crystals, 83 quadrupole couplings of various elements lay typically 10% from the measured ones, and within 25% four times in five, though small ones can be far off."}, "notes": ["The gradients are for atoms at rest. Vzz is the tensor's principal value of largest size. A site's number counts its element's sites in the structure's order."], "caution": "Some of these results are doubtful; see the notes after them.", "values": {"sites": {"Y1": {"Vzz_1e21_V_per_m2": 4.98, "asymmetry": 0.35}, "Y2": {"Vzz_1e21_V_per_m2": 6.31, "asymmetry": 0.92}, "C1": {"Vzz_1e21_V_per_m2": -0.6, "asymmetry": 0.26, "Vzz_axis": "at 49° to its shortest bond (to Y)"}, "C2": {"Vzz_1e21_V_per_m2": -0.68, "asymmetry": 0.06, "Vzz_axis": "at 53° to its shortest bond (to Y)"}, "F": {"Vzz_1e21_V_per_m2": 0.72, "asymmetry": 0.61}}}, "structure": {"cell": {"a": 7.212, "b": 7.282, "c": 10.117}, "sites": [["Y", "8h", 0, 0.0171, 0.2433], ["Y", "8i", 0.2299, 0.25, 0.0064], ["C", "4a", 0, 0, 0], ["C", "4c", 0.25, 0.25, 0.25], ["F", "4b", 0, 0, 0.5]], "relaxed_in": "r²SCAN", "starting_structure": "a calculated one from the Alexandria database"}, "ground_state": {"method": "r²SCAN", "program": "dft", "energy_above_hull_meV_per_atom": 39, "magnetic_order": "none"}, "notes_on_the_results": {"notes": ["By Löwdin's projections, C1's p orbital along the axis of Vzz holds 1.17 electrons, and the two across it 1.17 each on average; C2's p orbital along the axis of Vzz holds 1.17 electrons, and the two across it 1.17 each on average. These counts move charge from anions to cations, so they compare only between sites with like neighbours, and to about 0.03 electron. In our tests an imbalance of under 0.2 electron followed the gradient poorly.", "At Y1, Y2 and F, a coarser mesh of k-points may change the gradient by up to a quarter, or by 0.04 × 10²¹ V/m² where it is small.", "Where the asymmetry is near 1, Vzz's sign and axis say little."]}, "run_times": {"this_property": ["r²SCAN single point with electric field gradients, 2 runs (14 atoms): 10 s (7×7×7 k-mesh) and 14 s (9×9×9 k-mesh) on 16 vCPUs (AMD EPYC).", "r²SCAN single point (14 atoms, 7×7×7 k-mesh): 11 s on 16 vCPUs (AMD EPYC).", "Together these used 9.3 vCPU-minutes."]}}